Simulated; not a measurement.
{"series": "A free film of monoclinic (P2₁/c) Hf0.5Zr0.5O2 with (-111) faces, 5 layers of cations thick, at its crystal's own lattice, with n × (HCl taken up) on each face of the cell", "what_changes": "the number n", "about": "These values are gathered from the members' own records, and the series may have further members that aren't given here. A pair of members is compared in the methods that have both. The methods disagree on it if two put it in opposite orders, each by more than any stated margin, and it's otherwise too close to tell if one is within that margin. Signs are counted likewise. A percentage is null where the mean size is within the margin. Agreement between methods doesn't show that they're right.", "quantities": [{"quantity": "the mean surface energy of its two faces, against free HCl at 0 K, in J/m²", "methods_and_checks": ["Single points, in VASP unless another code is named, on r²SCAN+rVV10 structures that the learned potential PET-MAD searched, at 0 K with static nuclei. One-shot HSE06 is HSE06's energy and levels on r²SCAN+rVV10's orbitals, without self-consistency. It hasn't been checked against measurements. A search with twice the effort, from another seed, found a lower form, by over 0.02 J/m², in 3 of 34 films with an ending or moved ions that keep their phase. The largest gain was 0.09 J/m², or 8% of their mean surface energy. The records give the forms so found, but a film with no such start may have missed as much."], "members": [{"member": "n = 1", "r²SCAN+rVV10": 0.63, "r²SCAN": 0.48, "PBEsol": 0.449, "LDA": 0.528, "one-shot HSE06": 0.431}, {"member": "n = 3", "r²SCAN+rVV10": -0.228, "r²SCAN": -0.241, "PBEsol": -0.314, "LDA": -0.534, "one-shot HSE06": -0.214}], "agreement": {"margin": 0.02, "all methods": {"on_each_member's_sign": {"agree": 2, "disagree": 0}, "on_each_pair's_order": {"agree": 1, "disagree": 0}}, "r²SCAN against r²SCAN+rVV10": {"on_each_member's_sign": {"agree": 2, "disagree": 0}, "on_each_pair's_order": {"agree": 1, "disagree": 0}, "mean_difference": -0.0815, "mean_absolute_difference_as_percent_of_the_mean_size": 19.0, "mean_absolute_difference_in_changes_between_members_as_percent_of_their_mean_size": 16.0}, "PBEsol against r²SCAN+rVV10": {"on_each_member's_sign": {"agree": 2, "disagree": 0}, "on_each_pair's_order": {"agree": 1, "disagree": 0}, "mean_difference": -0.134, "mean_absolute_difference_as_percent_of_the_mean_size": 31.1, "mean_absolute_difference_in_changes_between_members_as_percent_of_their_mean_size": 11.1}, "LDA against r²SCAN+rVV10": {"on_each_member's_sign": {"agree": 2, "disagree": 0}, "on_each_pair's_order": {"agree": 1, "disagree": 0}, "mean_difference": -0.204, "mean_absolute_difference_as_percent_of_the_mean_size": 47.6, "mean_absolute_difference_in_changes_between_members_as_percent_of_their_mean_size": 23.8}, "one-shot HSE06 against r²SCAN+rVV10": {"on_each_member's_sign": {"agree": 2, "disagree": 0}, "on_each_pair's_order": {"agree": 1, "disagree": 0}, "mean_difference": -0.0925, "mean_absolute_difference_as_percent_of_the_mean_size": 24.8, "mean_absolute_difference_in_changes_between_members_as_percent_of_their_mean_size": 24.8}}}, {"quantity": "the film's energy over the compound's usual crystal, against free HCl at 0 K, in meV per cation", "methods_and_checks": ["Single points, in VASP unless another code is named, on r²SCAN+rVV10 structures that the learned potential PET-MAD searched, at 0 K with static nuclei. One-shot HSE06 is HSE06's energy and levels on r²SCAN+rVV10's orbitals, without self-consistency. It hasn't been checked against measurements. A search with twice the effort, from another seed, found a lower form, by over 0.02 J/m², in 3 of 34 films with an ending or moved ions that keep their phase. The largest gain was 0.09 J/m², or 8% of their mean surface energy. The records give the forms so found, but a film with no such start may have missed as much."], "members": [{"member": "n = 1", "r²SCAN+rVV10": 172.8, "r²SCAN": 131.8, "PBEsol": 123.2, "LDA": 144.8, "one-shot HSE06": 118.3}, {"member": "n = 3", "r²SCAN+rVV10": -62.7, "r²SCAN": -66.1, "PBEsol": -86.2, "LDA": -146.7, "one-shot HSE06": -58.8}], "agreement": {"margin": 3.0, "all methods": {"on_each_member's_sign": {"agree": 2, "disagree": 0}, "on_each_pair's_order": {"agree": 1, "disagree": 0}}, "r²SCAN against r²SCAN+rVV10": {"on_each_member's_sign": {"agree": 2, "disagree": 0}, "on_each_pair's_order": {"agree": 1, "disagree": 0}, "mean_difference": -22.2, "mean_absolute_difference_as_percent_of_the_mean_size": 18.9, "mean_absolute_difference_in_changes_between_members_as_percent_of_their_mean_size": 16.0}, "PBEsol against r²SCAN+rVV10": {"on_each_member's_sign": {"agree": 2, "disagree": 0}, "on_each_pair's_order": {"agree": 1, "disagree": 0}, "mean_difference": -36.6, "mean_absolute_difference_as_percent_of_the_mean_size": 31.0, "mean_absolute_difference_in_changes_between_members_as_percent_of_their_mean_size": 11.1}, "LDA against r²SCAN+rVV10": {"on_each_member's_sign": {"agree": 2, "disagree": 0}, "on_each_pair's_order": {"agree": 1, "disagree": 0}, "mean_difference": -56.0, "mean_absolute_difference_as_percent_of_the_mean_size": 47.6, "mean_absolute_difference_in_changes_between_members_as_percent_of_their_mean_size": 23.8}, "one-shot HSE06 against r²SCAN+rVV10": {"on_each_member's_sign": {"agree": 2, "disagree": 0}, "on_each_pair's_order": {"agree": 1, "disagree": 0}, "mean_difference": -25.3, "mean_absolute_difference_as_percent_of_the_mean_size": 24.8, "mean_absolute_difference_in_changes_between_members_as_percent_of_their_mean_size": 24.8}}}, {"quantity": "the film's gap, in eV", "methods_and_checks": ["Single points, in VASP unless another code is named, on r²SCAN+rVV10 structures that the learned potential PET-MAD searched, at 0 K with static nuclei. One-shot HSE06 is HSE06's energy and levels on r²SCAN+rVV10's orbitals, without self-consistency. The crystals' ionisation energies in HSE06, one-shot or self-consistent, against 9 from photoemission on oxides and GaN: 7% off on average (our mark is 10%), and 3 are too large in size; the changes between them are 71% off (mark 50%), and 24 of 27 go the right way. This missed our marks. A search with twice the effort, from another seed, found a lower form, by over 0.02 J/m², in 3 of 34 films with an ending or moved ions that keep their phase. The largest gain was 0.09 J/m², or 8% of their mean surface energy. The records give the forms so found, but a film with no such start may have missed as much. With hydrogen on the faces, the levels depend on which of several nearly tied arrangements is lowest. In 33 of our first 94 watered films with several forms, those within 0.1 eV of each other differed by over 0.5 eV in the vacuum's step, and by up to 1.9 eV, or 30% of an ionisation energy. One-shot gaps are wider than self-consistent ones by 10% in TiO2, 32% in CeO2, and within 5% of them in our other compounds that had both."], "members": [{"member": "n = 1", "r²SCAN+rVV10": 4.2, "one-shot HSE06": 5.35}, {"member": "n = 3", "r²SCAN+rVV10": 3.65, "one-shot HSE06": 4.76}], "agreement": {"margin": 0.05, "one-shot HSE06 against r²SCAN+rVV10": {"on_each_member's_sign": {"agree": 2, "disagree": 0}, "on_each_pair's_order": {"agree": 1, "disagree": 0}, "mean_difference": 1.13, "mean_absolute_difference_as_percent_of_the_mean_size": 28.8, "mean_absolute_difference_in_changes_between_members_as_percent_of_their_mean_size": 7.3}}}, {"quantity": "the crystal's ionisation energy through the film's faces, as their mean, in eV", "methods_and_checks": ["Single points, in VASP unless another code is named, on r²SCAN+rVV10 structures that the learned potential PET-MAD searched, at 0 K with static nuclei. One-shot HSE06 is HSE06's energy and levels on r²SCAN+rVV10's orbitals, without self-consistency. The crystals' ionisation energies in HSE06, one-shot or self-consistent, against 9 from photoemission on oxides and GaN: 7% off on average (our mark is 10%), and 3 are too large in size; the changes between them are 71% off (mark 50%), and 24 of 27 go the right way. This missed our marks. A search with twice the effort, from another seed, found a lower form, by over 0.02 J/m², in 3 of 34 films with an ending or moved ions that keep their phase. The largest gain was 0.09 J/m², or 8% of their mean surface energy. The records give the forms so found, but a film with no such start may have missed as much. With hydrogen on the faces, the levels depend on which of several nearly tied arrangements is lowest. In 33 of our first 94 watered films with several forms, those within 0.1 eV of each other differed by over 0.5 eV in the vacuum's step, and by up to 1.9 eV, or 30% of an ionisation energy. One-shot gaps are wider than self-consistent ones by 10% in TiO2, 32% in CeO2, and within 5% of them in our other compounds that had both."], "members": [{"member": "n = 1", "r²SCAN+rVV10": 7.37, "one-shot HSE06": 8.1}, {"member": "n = 3", "r²SCAN+rVV10": 8.74, "one-shot HSE06": 9.47}], "agreement": {"margin": 0.05, "one-shot HSE06 against r²SCAN+rVV10": {"on_each_member's_sign": {"agree": 2, "disagree": 0}, "on_each_pair's_order": {"agree": 1, "disagree": 0}, "mean_difference": 0.73, "mean_absolute_difference_as_percent_of_the_mean_size": 9.1, "mean_absolute_difference_in_changes_between_members_as_percent_of_their_mean_size": 0.0}}}, {"quantity": "the energy of the change from the bare film, against free HCl at 0 K, in eV for each (HCl taken up)", "methods_and_checks": ["Single points, in VASP unless another code is named, on r²SCAN+rVV10 structures that the learned potential PET-MAD searched, at 0 K with static nuclei. One-shot HSE06 is HSE06's energy and levels on r²SCAN+rVV10's orbitals, without self-consistency. It hasn't been checked against measurements. A search with twice the effort, from another seed, found a lower form, by over 0.02 J/m², in 3 of 34 films with an ending or moved ions that keep their phase. The largest gain was 0.09 J/m², or 8% of their mean surface energy. The records give the forms so found, but a film with no such start may have missed as much."], "members": [{"member": "n = 1", "r²SCAN+rVV10": -2.193, "r²SCAN": -1.965, "PBEsol": -1.86, "LDA": -2.234, "one-shot HSE06": -1.787}, {"member": "n = 3", "r²SCAN+rVV10": -1.516, "r²SCAN": -1.315, "PBEsol": -1.318, "LDA": -1.716, "one-shot HSE06": -1.186}], "agreement": {"margin": 0.03, "all methods": {"on_each_member's_sign": {"agree": 2, "disagree": 0}, "on_each_pair's_order": {"agree": 1, "disagree": 0}}, "r²SCAN against r²SCAN+rVV10": {"on_each_member's_sign": {"agree": 2, "disagree": 0}, "on_each_pair's_order": {"agree": 1, "disagree": 0}, "mean_difference": 0.215, "mean_absolute_difference_as_percent_of_the_mean_size": 11.6, "mean_absolute_difference_in_changes_between_members_as_percent_of_their_mean_size": 4.0}, "PBEsol against r²SCAN+rVV10": {"on_each_member's_sign": {"agree": 2, "disagree": 0}, "on_each_pair's_order": {"agree": 1, "disagree": 0}, "mean_difference": 0.265, "mean_absolute_difference_as_percent_of_the_mean_size": 14.3, "mean_absolute_difference_in_changes_between_members_as_percent_of_their_mean_size": 19.9}, "LDA against r²SCAN+rVV10": {"on_each_member's_sign": {"agree": 2, "disagree": 0}, "on_each_pair's_order": {"agree": 1, "disagree": 0}, "mean_difference": -0.12, "mean_absolute_difference_as_percent_of_the_mean_size": 6.5, "mean_absolute_difference_in_changes_between_members_as_percent_of_their_mean_size": 23.5}, "one-shot HSE06 against r²SCAN+rVV10": {"on_each_member's_sign": {"agree": 2, "disagree": 0}, "on_each_pair's_order": {"agree": 1, "disagree": 0}, "mean_difference": 0.368, "mean_absolute_difference_as_percent_of_the_mean_size": 19.8, "mean_absolute_difference_in_changes_between_members_as_percent_of_their_mean_size": 11.2}}}, {"quantity": "the mean surface stress, in N/m", "methods_and_checks": ["Single points, in VASP unless another code is named, on r²SCAN+rVV10 structures that the learned potential PET-MAD searched, at 0 K with static nuclei. One-shot HSE06 is HSE06's energy and levels on r²SCAN+rVV10's orbitals, without self-consistency. It hasn't been checked against measurements. A search with twice the effort, from another seed, found a lower form, by over 0.02 J/m², in 3 of 34 films with an ending or moved ions that keep their phase. The largest gain was 0.09 J/m², or 8% of their mean surface energy. The records give the forms so found, but a film with no such start may have missed as much."], "members": [{"member": "n = 1", "r²SCAN+rVV10": 2.45}, {"member": "n = 3", "r²SCAN+rVV10": -2.85}]}]}